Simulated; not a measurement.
{"formula": "Pd3AuAl2", "space_group": "P2_1/m", "property": "optical response and colour of a metal", "method": {"name": "r²SCAN", "program": "dft", "known_error": "In our tests on 21 metals, its reflectance near 633 nm missed the measured one by 4 percentage points in the median, but by 19 to 28 in copper, TiN and AuAl₂, and in an earlier test by 38 in VN."}, "notes": ["The spectrum is that of independent particles, without local fields or spin–orbit coupling. The free electrons' damping isn't calculated, but taken as 0.1 eV. The transitions between bands are smeared by 0.1 eV, and their lifetimes, which would smooth peaks and dips, are left out.", "A reflectance is a flat surface's at normal incidence, and the colour is that of its mirror reflection in daylight. They and ε are means over polarisations. The film is free-standing and has that mean ε, and the sunlight is AM1.5G. The sphere is far smaller than the wavelength, and a value for a range is a mean over photon energy.", "The lowest plasmon is taken as the first energy at which ε₁ rises through zero with an ε₂ under 2, or under 5 if that zero is sharp. The strongest peak of energy loss can lie far higher. Over 8 eV ε₁ often grazes zero, so the plasmon can be many eV wide, and another zero could have counted. Its energy hasn't been tested against measurement."], "values": {"unscreened_plasma_energy_of_free_electrons_eV": 4.45, "least_unscreened_plasma_energy_over_polarisations_eV": 3.71, "polarisation_of_plasmon_and_onset": "in the direction in which the crystal conducts best", "lowest_plasmon_eV": 15.33, "interband_onset_eV": null, "reflectance_percent": {"450 nm": 48, "550 nm": 56, "633 nm": 64, "650 nm": 66}, "permittivity_at_633_nm": {"ε1": -9.5, "ε2": 13}, "interband_ε2": {"0.5 eV": 66, "0.75 eV": 48, "1 eV": 53, "1.25 eV": 39, "1.5 eV": 27, "2 eV": 12, "3 eV": 9.1, "5 eV": 6.1}, "plasmonic_quality_−ε1/ε2_at_633_nm": 0.74, "colour_CIELAB": {"L*": 80, "a*": 2, "b*": 8, "C*": 9}, "sunlight_absorbed_by_an_opaque_piece_percent": 35, "daylight_through_a_10_nm_film_percent": 33, "width_of_hyperbolic_range_eV": 0.0, "absorption_of_a_small_sphere_in_water_um2_per_um3": {"400 to 700 nm": 23, "700 to 1350 nm": 3.9}, "mean_interband_ε2_from_800_to_2500_nm": 46}, "structure": {"cell": {"a": 5.473, "b": 4.11, "c": 7.895, "beta": 90.6}, "sites": [["Pd", "2e", 0.0465, 0.25, 0.2058], ["Pd", "2e", 0.1695, 0.25, 0.5641], ["Pd", "2e", 0.661, 0.25, 0.9361], ["Au", "2e", 0.5476, 0.25, 0.2925], ["Al", "2e", 0.1882, 0.25, 0.8947], ["Al", "2e", 0.7218, 0.25, 0.6156]], "relaxed_in": "r²SCAN", "starting_structure": "a guess, made by putting other elements into another crystal's structure, and relaxing or resizing it with learned potentials"}, "ground_state": {"method": "r²SCAN", "program": "dft", "energy_above_hull_meV_per_atom": 0, "magnetic_order": "none"}, "notes_on_the_results": {"notes": ["The free electrons' plasma energy is 4.45 eV (5.2 along b, 4.3 at 44° from a and 3.7 at 43° from c). The plasmon is given for light polarised in the direction in which the crystal conducts best. That polarisation's ε₁ first rises through zero at 3.08 eV, but with an ε₂ of 9.0 that is too damped to count as a plasmon. The lowest zero that is sharp, or has little loss, is the plasmon at 15.33 eV.", "For light polarised in the direction in which the crystal conducts best, the ε₂ of the transitions between bands is already over 1 at 0.3 eV, the lowest energy that is looked at, so no onset is given. A clear window, in which it stays under 1 just above the plasmon, is looked for only where the plasmon lies under 5 eV.", "At 633 nm, by axis, ε is −13 + 16i at 3° from c, −8.3 + 11i along b and −6.8 + 12i nearly perpendicular to the bc plane. Depending on the polarisation, the reflectance runs from 60 to 70%, a contrast of 10 points.", "The absorption of a small sphere of it in water has no strong, clear peak between 0.5 and 5 eV, but rises to 66 μm² per μm³ by 5 eV. The sphere's plasmon needs ε₁ near −3.5 and a small ε₂.", "From 4.20 eV to 5.62 eV, ε₁ is negative for one polarisation and positive for another, and that is the widest of several such stretches. But to count as hyperbolic it has to be larger in size than ε₂ in both, and no such range is 0.05 eV wide. Within that stretch it comes nearest at 4.98 eV, where ε is −0.26 + 5.5i at 38° from c and 0.29 + 6.0i at 37° from a."]}, "run_times": {"this_property": ["r²SCAN single point with independent-particle optics (12 atoms, 336 k-points, 84-point k-mesh for the optics, 166 bands, k·p interpolation between the k-points): 54 s on 16 vCPUs (AMD EPYC)."]}}